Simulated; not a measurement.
{"formula": "Ba2Pt4In3", "space_group": "Cmce", "property": "plasma frequency and Fermi velocity", "method": {"name": "r²SCAN", "program": "The DFT code and BoltzTraP2 26.3.1", "known_error": "In our tests on 28 metals, its plasma frequencies missed the measured ones by 13% in the median and were mostly too high, most of all in the magnets Fe and FeSn, at 1.7 and 2.6 times the measured."}, "notes": ["BoltzTraP2 interpolated the bands from 662 irreducible k-points. The sums over the Fermi surface are at 300 K, without spin–orbit coupling. The plasma frequency is Drude's, unscreened. All electrons are taken to have one mean free path λ, which isn't calculated. Correlations that make electrons heavier are left out."], "structure": {"cell": {"a": 6.246, "b": 17.099, "c": 7.714}, "sites": [["Ba", "8f", 0, 0.1012, 0.4125], ["Pt", "8e", 0.25, 0.4283, 0.25], ["Pt", "8f", 0, 0.1749, 0.0163], ["In", "4a", 0, 0, 0], ["In", "8e", 0.25, 0.2659, 0.25]], "relaxed_in": "r²SCAN", "starting_structure": "a calculated one from the Alexandria database"}, "values": {"plasma_frequency_eV": 3.2, "rms_fermi_velocity_1e5_m_per_s": 4.85, "resistivity_times_mean_free_path_1e-16_ohm_m2": 25.1, "lowest_plasma_frequency_eV": 3.07, "highest_plasma_frequency_eV": 3.43, "resistivity_times_mean_free_path_along_best_axis_1e-16_ohm_m2": 22.5, "resistivity_times_mean_free_path_along_worst_axis_1e-16_ohm_m2": 27.6}, "ground_state": {"method": "r²SCAN", "program": "dft", "energy_above_hull_meV_per_atom": 64, "magnetic_order": "none"}, "notes_on_the_results": {"notes": ["The plasma frequency is 3.43 eV along c, 3.09 along a and 3.07 along b, with a root mean square of 3.20. On their own k-mesh, these sums have 0.38 states per eV and atom at the Fermi level.", "The resistivity times λ is 22.5 × 10⁻¹⁶ Ω m² along c, 25.7 along a and 27.6 along b, with a harmonic mean of 25.1."]}, "run_times": {"this_property": ["r²SCAN single point with band energies, 7 runs (18 atoms, 120 k-points): from 25 s (bands at 42 k-points) to 2.0 min (bands at 320 k-points) on 16 vCPUs (Intel Xeon), summing to 9.1 min.", "BoltzTraP2, band interpolation and Boltzmann transport, 4 runs (18 atoms): from 3 s (6 bands, 42 irreducible k-points) to 7 s (6 bands, 662 irreducible k-points) on 4 vCPUs (AMD EPYC), summing to 18 s.", "Together these used 2.5 vCPU-hours."]}}